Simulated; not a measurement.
{"step": "Ti(N(CH3)2)2Cl2* + AlI2* → Ti(N(CH3)2)2Cl* + AlClI2*", "face": "Al₃Ti(110)", "about": "Part of a network of reactions for the thermal atomic layer deposition of Al3Ti on itself. The slab was cut from the crystal at rev-vdW-DF2's lattice (a = 3.833, c = 8.610 Å), and is 8.1 Å thick, with its lowest 57% of atoms held and Al outermost. In rev-vdW-DF2 it had the lowest surface energy of 23 endings of 9 low-index faces that aren't polar, each in its smallest cell, at chemical potentials midway between those of the film's equilibria with its two neighbouring solids. In rev-vdW-DF2's tests of this slab with Cl, CO and an adatom, a finer k-mesh than the energies' moved an energy of adsorption by up to 0.03 eV (1.9%), a wider cell (where the site was the same) by 0.007 eV (0.5%), and more held layers by 0.07 eV (4.5%), where the percentages are of those energies' mean size.", "method": "Plane-wave PAW DFT in our DFT code. rev-vdW-DF2 made the structures and vibrations, from starts that learned potentials proposed, and r²SCAN+rVV10, optB88-vdW and RPBE are single points on those structures. optB88-vdW is close kin to rev-vdW-DF2, so their agreement shows little, and RPBE has no dispersion, so it binds large fragments too weakly. A star marks what is adsorbed. Each fragment is alone in its cell on a clean face, where a film that grows is crowded and rough. Energies are electronic, with no zero-point energy unless they say so. The slab is Al88Ti24, with its lowest 64 atoms held, in a cell of 1.87 nm² by 25 Å, with a dipole correction. Its k-mesh is 2×2 shifted for structures and 2×2 shifted for energies, which are extrapolated from a Gaussian smearing of 0.2 eV. Each energy had a search for lower electronic states. rev-vdW-DF2's also tested for a magnet, and the other methods have spin only where it found one. Wavenumbers are with the slab held still, so by the reduced mass the stretch of a bond to one of its atoms is too low, by up to about half where that atom is much the lighter. Reactants and products are each at their lowest found, and apart, from runs that aren't among those timed here. For a metal complex that any cycle doses, a whole silane, H2, O2, O3 and N2O, that is only among the forms in which it lands from the gas. Atoms count as bonded within 1.22 times the sum of their covalent radii plus 0.1 Å, and hollows of different stacking aren't told apart.", "search": "The learned potential PET-MAD began 18 scans and 40 guesses with the bonds half made, and refined the lowest, which it also tried at 24 other places. Another learned potential climbed from 32 copies of the lowest tops. DFT tried 3 of the lowest paths, and a lower one may exist. Moves between sites and conformers are taken to be faster than the step. One calculator jumped between all these structures, which is the likely cause of any warning on its trajectory's energy.", "known_errors": ["Against 15 barriers of small molecules on Ru, Rh, Ir and NiAl, derived from measurements (three are those of functionals that match molecular beams, one of them RPBE), the mean absolute error was 0.41 eV (46% of the mean size) in rev-vdW-DF2, 0.50 (55%) in r²SCAN+rVV10, 0.35 (39%) in optB88-vdW and 0.16 (18%) in RPBE. On average rev-vdW-DF2 put the 7 from the gas 0.56 eV (77%) too low, the 5 splittings on the surface 0.29 eV (31%) too low and the 3 recombinations 0.28 eV (22%) too high. In rev-vdW-DF2, 29 differences between them of over 0.2 eV (0.87 on average) were 58% off, and 86% had the right sign. So rev-vdW-DF2 missed our pass mark (0.2 eV and 25%, with differences under 50% off and 85% right in sign). RPBE met it. Trends between faces are barely tested. No measured case had a halogen, a precursor or a large ligand, or was on Mo or a silicide.", "In all 26 whole reactions that were checked against tabulated enthalpies (of metal halides, carbonyls and RuO₄), all four methods put the way from the gaseous precursor to the film too far uphill, by a mean 1.6 to 1.9 eV a molecule (47% to 57% of the mean size). Their spread doesn't show this error, and how it's shared among the steps is unknown.", "A random 162 steps were searched again on PET-MAD alone, about three times as hard and from another seed. In rev-vdW-DF2 its top was over 0.1 eV lower (about 14% of a typical barrier) in 24, and that much higher in 11. Only 10 of the lower ones were converged saddles that lead to the products, and those were at most 0.5 eV lower.", "As a test of the program alone, VASP made r²SCAN+rVV10 single points on the same structures for 1099 steps of smaller fragments without spin. Its barriers differed from our DFT code's by a mean 0.004 eV (0.6% of their mean size), and by at most 0.03."], "outcome": "The top is a saddle that was converged on DFT's forces, with a negative curvature along its mode. DFT relaxations from its two sides gave the structures before and after it. Those could stop at 0.05 eV/Å, so either may be a shelf and no true minimum.", "top_above_the_reactants_eV": {"rev-vdW-DF2": 0.55, "r²SCAN+rVV10": 0.54, "optB88-vdW": 0.53, "RPBE": 0.67, "range": "0.14 eV, 24% of their mean size (0.02 eV without RPBE)"}, "reaction_energy_eV": {"rev-vdW-DF2": 0.04, "r²SCAN+rVV10": 0.04, "optB88-vdW": 0.04, "RPBE": -0.17, "range": "0.21 eV, of values near zero (0.00 eV without RPBE)", "signs": "differ, but only by RPBE's"}, "rates": {"about": "By transition-state theory, at kT/h over the highest in free energy of the top and the two sides, with no tunnelling, diffusion or count of equivalent paths. Where two fragments meet, a constant is per site, and is to be multiplied by both coverages. The adsorbate's atoms vibrate harmonically on a rigid slab, with imaginary modes and those under 50 cm⁻¹ raised to that, which understates the entropy of what is loosely bound.", "°C": [200, 300, 400], "forward": {"rev-vdW-DF2_zero_point_change_to_the_top_eV": -0.03, "rev-vdW-DF2_prefactor_over_the_top_at_300_°C_per_s": "6.3e+12", "log10_rate_constant_per_s": {"rev-vdW-DF2": [7.2, 8.2, 8.9], "r²SCAN+rVV10": [7.2, 8.2, 8.9], "optB88-vdW": [7.4, 8.4, 9.1], "RPBE": [5.9, 7.2, 8.0], "range": [1.5, 1.2, 1.1], "range_without_RPBE": [0.2, 0.2, 0.2]}}, "backward": {"rev-vdW-DF2_zero_point_change_to_the_top_eV": 0.02, "rev-vdW-DF2_prefactor_over_the_top_at_300_°C_per_s": "4.0e+11", "log10_rate_constant_per_s": {"rev-vdW-DF2": [5.9, 6.9, 7.6], "r²SCAN+rVV10": [6.0, 7.0, 7.7], "optB88-vdW": [6.1, 7.0, 7.7], "RPBE": [2.4, 4.0, 5.1], "range": [3.7, 3.0, 2.6], "range_without_RPBE": [0.2, 0.1, 0.1]}}}, "in_rev-vdW-DF2": {"apart": {"Ti(N(CH3)2)2Cl2*": "Ti to 4 Al and 1 Ti; N to 1 Al (×2); Cl to 1 Al (×2)", "AlI2*": "Al to 4 Al and 1 Ti; I to 1 Al (×2)", "AlClI2*": "Al to 4 Al and 1 Ti; Cl to 1 Al; I to 1 Al (×2)", "Ti(N(CH3)2)2Cl*": "Ti to 4 Al and 1 Ti; N to 1 Al (×2)"}, "along_the_path": {"before": {"eV_against_the_top_on_the_structures_mesh": -0.55, "parting_Ti1–Cl21_Å": 2.38, "forming_Cl21–Al22_Å": 3.44, "bonded": "Ti to 4 Al and 1 Ti; N to 1 Al (×2); Cl to 1 Al (×2); Al to 4 Al and 1 Ti; I to 1 Al"}, "top": {"eV_against_the_top_on_the_structures_mesh": 0.0, "parting_Ti1–Cl21_Å": 3.41, "forming_Cl21–Al22_Å": 2.4, "bonded": "Ti to 4 Al and 1 Ti; N to 1 Al (×2); Cl to 1 Al (×2); Al to 4 Al and 1 Ti; I to 1 Al"}, "after": {"eV_against_the_top_on_the_structures_mesh": -0.48, "parting_Ti1–Cl21_Å": 5.07, "forming_Cl21–Al22_Å": 2.27, "bonded": "Ti to 4 Al and 1 Ti; N to 1 Al (×2); Cl to 1 Al (×2); Al to 4 Al and 1 Ti; I to 1 Al; I to 2 Al"}}, "at_the_top": {"bonds_to_the_slab_Å": {"Ti1–Ti(s)": [2.75], "Ti1–Al(s)": [2.88, 2.88, 2.89, 3.08], "N6–Al(s)": [1.99], "N15–Al(s)": [2.0], "Cl20–Al(s)": [2.42], "Cl21–Al(s)": [2.65], "Al22–Ti(s)": [2.68], "Al22–Al(s)": [2.9, 2.94, 2.97, 3.0], "I23–Al(s)": [2.79]}, "own_bonds_Å": {"Ti1–N6": 2.21, "C2–N6": 1.49, "N6–C7": 1.48, "Ti1–N15": 2.17, "C11–N15": 1.49, "N15–C16": 1.48, "Ti1–Cl20": 2.4, "Cl21–Al22": 2.4, "Al22–I23": 2.84, "Al22–I24": 2.64}, "bader_charge_e": -2.21, "bader_charges_e": {"Ti1": 1.23, "C2": 0.29, "N6": -1.36, "C7": 0.29, "C11": 0.3, "N15": -1.35, "C16": 0.28, "Cl20": -0.74, "Cl21": -0.84, "Al22": 1.03, "I23": -0.7, "I24": -0.68}, "work_function_eV": {"clean": 4.31, "with_it": 4.25}, "d_band_centre_of_the_bonded_atoms_when_clean_eV": 1.23, "moment_of_the_cell_μB": 0.22, "largest_move_of_a_slab_atom_Å": 0.2, "wavenumbers_cm-1": "56i 20 41 47 57 67 75 82 88 93 110 118 137 141 158 174 178 187 201 208 220 226 229 257 261 274 285 288 298 308 320 336 397 412 505 521 881 884 1004 1011 1064 1066 1081 1082 1118 1119 1189 1195 1382 1385 1411 1413 1416 1419 1434 1435 1437 1441 1451 1452 2861 2866 2897 2901 2928 2933 2946 2955 3023 3026 3030 3073", "structure_Å": "Ti1 0.00 0.00 1.52; C2 -2.43 -1.63 2.95; H3 -1.99 -1.54 3.96; H4 -3.53 -1.69 3.06; H5 -2.09 -2.56 2.51; N6 -2.08 -0.46 2.10; C7 -2.88 0.67 2.63; H8 -2.57 0.92 3.66; H9 -2.78 1.57 2.01; H10 -3.95 0.38 2.67; C11 2.59 1.33 2.94; H12 2.33 2.31 2.53; H13 3.70 1.27 3.00; H14 2.19 1.26 3.97; N15 2.08 0.23 2.09; C16 2.69 -1.02 2.59; H17 3.79 -0.92 2.65; H18 2.46 -1.87 1.94; H19 2.33 -1.25 3.61; Cl20 -0.27 2.24 2.35; Cl21 0.31 -3.24 2.52; Al22 -0.39 -5.25 1.42; I23 -2.84 -5.55 2.83; I24 0.87 -7.02 2.93; Ti(s) 0.04 -0.11 -1.22; Al(s) 2.46 0.64 0.16; Al(s) -2.39 -0.90 0.18; Al(s) 0.30 2.45 0.02; Al(s) -0.21 -2.66 -0.01; Ti(s) -0.49 -5.17 -1.25; Al(s) 1.97 -4.38 -0.10; Al(s) -2.96 -6.02 0.08; Al(s) -0.78 -7.73 -0.03"}}, "notes": ["Whatever has over nine atoms other than H is in a wider cell than the rest. Each energy is taken against its own cell's clean slab.", "Past the top further bonds part, to give Ti(N(CH3)2)2Cl* + AlClI* + I*, so the path doesn't end at the equation's products, and any backward rate follows only from detailed balance."], "run_times": ["a search for a fragment's poses with the learned potential PET-MAD (133 atoms): 1,255 s on 16 vCPUs (AMD EPYC).", "a search for a step's saddles with the learned potential PET-MAD (136 atoms): 1,916 s on 16 vCPUs (Intel Xeon).", "rev-vdW-DF2 search for a saddle and its ends in our DFT code, with the learned potential PET-MAD choosing the steps, 2 runs (136 atoms): 1,248 to 1,545 s each on 16 vCPUs (AMD EPYC).", "rev-vdW-DF2 relaxation of a slab in our DFT code (112 atoms): 39 s on 16 vCPUs (AMD EPYC).", "rev-vdW-DF2 single point on a slab in our DFT code, with a search for lower electronic states, 3 runs (112 to 136 atoms): 31 to 340 s each on 16 vCPUs (AMD EPYC).", "r²SCAN+rVV10 single point on a slab in our DFT code, with a search for lower electronic states, 2 runs (112 to 136 atoms): 267 to 3,317 s each on 16 vCPUs (Intel Xeon).", "optB88-vdW single point on a slab in our DFT code, with a search for lower electronic states, 2 runs (112 to 136 atoms): 34 to 293 s each on 16 vCPUs (AMD EPYC, Intel Xeon).", "RPBE single point on a slab in our DFT code, with a search for lower electronic states, 2 runs (112 to 136 atoms): 22 to 369 s each on 16 vCPUs (AMD EPYC, Intel Xeon).", "searches for saddles and their ends with a learned potential, and not DFT (136 atoms): 28 s on one shared H100.", "rev-vdW-DF2 force constants of an adsorbate by finite differences in our DFT code, 4 runs (136 atoms): 1,171 to 3,683 s each on 16 vCPUs (AMD EPYC, Intel Xeon)."]}